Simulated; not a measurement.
{"formula": "Ba2P7I", "space_group": "P2_1/m", "property": "refractive index and optical absorption", "method": {"name": "r²SCAN+rVV10 by independent particles, moved to HSE06's gap, without excitons, local fields, phonons or spin–orbit coupling", "program": "dft", "known_error": "In our tests on 54 crystals with direct gaps over 1.2 eV, it missed the refractive index measured below the gap by 3% on average, while Abbe numbers were about a quarter too high, and absorption near the edge was often only half the measured."}, "notes": ["If p, d or f levels of I form a band edge, spin–orbit coupling mixes them, which can brighten a weak or forbidden transition, though not one that parity forbids, and can shrink the spread between polarisations.", "The onsets share the error of HSE06's gap. In our tests on 150 semiconductors to which it gave 1 to 4 eV, HSE06 missed the measured gap by 0.3 eV on average, and was up to about 1 eV too narrow in ionic ones.", "Coordinates of k are in the reciprocal axes of the conventional cell.", "The remaining notes are on the crystal's structure and ground state.", "The gap in r²SCAN+rVV10 is typically 20 to 30% too narrow, by our tests."], "values": {"refractive_index_at_long_wavelengths": 2.67, "electronic_permittivity": 7.13, "refractive_index_at_589_nm": 2.92, "refractive_index_at_589_nm_by_polarisation": {"at 20° from c": 2.9, "at 26° from a": 2.92, "along b": 2.94}, "birefringence_at_long_wavelengths": 0.03, "birefringence_at_589_nm": 0.04, "abbe_number": null, "onset_of_direct_absorption_at_1_per_μm_eV": 2.69, "onset_above_band_gap_eV": 0.37, "onset_of_direct_absorption_at_10_per_μm_eV": 2.86, "direct_absorption_at_589_nm_per_μm": 0, "efficiency_of_an_ideal_solar_cell_0.5_μm_thick_by_direct_absorption_percent": 8.0}, "structure": {"cell": {"a": 6.385, "b": 6.923, "c": 12.073, "beta": 95.99}, "sites": [["Ba", "2e", 0.0744, 0.25, 0.361], ["Ba", "2e", 0.302, 0.25, 0.9507], ["P", "2e", 0.4984, 0.25, 0.5519], ["P", "2e", 0.8344, 0.25, 0.5937], ["P", "2e", 0.8361, 0.25, 0.775], ["P", "4f", 0.3682, 0.5054, 0.1995], ["P", "4f", 0.3648, 0.0809, 0.6855], ["I", "2e", 0.8438, 0.25, 0.0864]], "relaxed_in": "r²SCAN+rVV10", "starting_structure": "a calculated one from the Materials Project"}, "ground_state": {"method": "r²SCAN+rVV10", "program": "dft", "energy_above_hull_meV_per_atom": 0, "magnetic_order": "none"}, "notes_on_the_results": {"notes": ["Every transition is moved up by 0.50 eV, which makes the least direct gap 2.55 eV, as in HSE06. The band gap in HSE06 is 2.31 eV, and without phonons nothing is absorbed between the two.", "The transition across r²SCAN+rVV10's least direct gap, at the zone-boundary point k = (0.5, 0, 0), is weak: its Kane energy 2|p|²/m is 0.09 eV, as a mean over polarisations. The first transition at that point whose mean Kane energy is 1 eV or more lies 0.95 eV higher.", "Some polarisation reaches 1 per μm at 2.67 eV, and at 2.78 eV all of them do, a spread of 0.11 eV. The first polarisation lies along b and the last along a, 90° apart.", "Up to 10 eV, the mean ε₂, smoothed, has a peak of 12 at 6.2 eV.", "The mean index rises by 0.2915 from 656 to 486 nm, for an Abbe number of 6.6, which doesn't count, since the crystal absorbs at or near those wavelengths.", "Sunlight (AM1.5G) offers 8.7 mA/cm² above the band gap of 2.31 eV, of which a film 500 nm thick on a mirror, with no reflection at its front, absorbs 4.4 by direct transitions. With only the radiative loss of a perfect absorber with that gap, a film's efficiency would be 8.0%."]}, "run_times": {"this_property": ["HSE06 single point with band energies (20 atoms, 24 k-points, bands at 6 k-points): 38 s on 32 vCPUs (AMD EPYC).", "r²SCAN+rVV10 single point with independent-particle optics, 2 runs (20 atoms, 36 k-points): 36 s (1 k-point for the optics, 56 empty bands) and 2.5 min (116 empty bands) on 16 vCPUs (AMD EPYC).", "Together these used 71 vCPU-minutes."]}}